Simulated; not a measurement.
{"formula": "U3Bi4", "space_group": "I-43d", "property": "plasma frequency and Fermi velocity", "method": {"name": "r²SCAN+rVV10", "program": "The DFT code and BoltzTraP2 26.3.1", "known_error": "In our tests on 28 metals, its plasma frequencies missed the measured ones by 13% in the median and were mostly too high, most of all in the magnets Fe and FeSn, at 1.7 and 2.6 times the measured."}, "notes": ["BoltzTraP2 interpolated the bands from 1098 irreducible k-points. The sums over the Fermi surface are at 300 K, without spin–orbit coupling, averaged over magnetic domains. The plasma frequency is Drude's, unscreened. All electrons are taken to have one mean free path λ, which isn't calculated. Correlations that make electrons heavier are left out.", "In reality an actinide's 5f bands are much changed by spin–orbit coupling and by correlation, which are left out, so these figures are only a rough guide wherever those bands reach the Fermi level.", "These are the figures of the magnetic order that is given, and can change much with that order.", "The remaining notes are on the crystal's structure and ground state.", "A partly filled 5f shell has several states in r²SCAN, and a calculation can end in one that is up to 0.1 eV per atom above the lowest, with another gap and another ranking of the magnetic orders. In our tests, r²SCAN's volumes for metals with moments on uranium ran from 4% too small to 7% too large.", "DFT can miss strong correlation in the 5f bands of uranium, so the real states at the Fermi level may be quite different.", "r²SCAN+rVV10 can give a metal moments that are too large, or that the real one lacks, and can choose the wrong order."], "caution": "The crystal's structure or ground state is in some doubt; see the notes after the results.", "values": {"plasma_frequency_eV": 1.39, "rms_fermi_velocity_1e5_m_per_s": 1.71, "resistivity_times_mean_free_path_1e-16_ohm_m2": 48.8}, "structure": {"cell": {"a": 9.468}, "sites": [["U", "12a", 0.375, 0, 0.25], ["Bi", "16c", 0.0783, 0.0783, 0.0783]], "relaxed_in": "r²SCAN+rVV10", "starting_structure": "a calculated one from the Materials Project"}, "ground_state": {"method": "r²SCAN+rVV10", "program": "dft", "energy_above_hull_meV_per_atom": 18, "magnetic_order": "antiferromagnetic", "kind_of_order_is_decided_in_this_method": false}, "notes_on_the_results": {"notes": ["On their own k-mesh, these sums have 0.77 states per eV and atom at the Fermi level.", "The remaining notes are on the crystal's structure and ground state.", "The ground state's moments on uranium are the spins alone, without the orbital moments that spin–orbit coupling brings. The real moments on uranium, and their order, may be quite different, and in many such metals they vanish.", "The magnetic order is undecided, since the lowest states are too close to rank with confidence.", "In its magnetic order, a distortion strains the crystal by up to 0.8% and shifts atoms by up to 0.03 Å, which is averaged out in the structure that is given."]}, "run_times": {"this_property": ["r²SCAN+rVV10 single point with band energies, 8 runs (14 atoms, 6×6×6 k-mesh, spin-polarised): from 2.9 min (bands at 59 k-points) to 4.6 min (bands at 549 k-points) on 16 vCPUs (AMD EPYC), summing to 31 min.", "BoltzTraP2, band interpolation and Boltzmann transport, 4 runs (14 atoms, 20 bands): from 5 s (150 irreducible k-points) to 11 s (1,098 irreducible k-points) on 4 vCPUs (AMD EPYC), summing to 29 s.", "Together these used 8.3 vCPU-hours."]}}